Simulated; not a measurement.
{"title": "SiH₂* → SiH* + H*, bridging neighbouring atoms of two dimers in one row (Si and Si) on Si(001)-2×1, with one Ge atom just under the site", "sort": "decomposition of an adsorbed fragment", "process": "epitaxy on Si from the vapour, or its doping, pretreatment or contamination", "equation": "SiH₂* → SiH* + H*", "surface": "Si(001)-2×1, with one Ge atom just under the site: rows of dimers, eight to a cell. It is clean but for the reacting site. The site is neighbouring atoms of two dimers in one row (Si and Si), which the group bridges. In the equation, * marks a group on the surface.", "series": [{"series": "decomposition of an adsorbed fragment, as a guest atom changes (reaction: SiH₂* → SiH* + H*; crystal: Si; face: (001)-2×1; cover of the other sites: none; bridging neighbouring atoms of two dimers in one row (Si and Si))", "what_changes": "a guest atom", "here": "with one Ge atom just under the site"}, {"series": "decomposition of an adsorbed fragment, as the site changes (reaction: SiH₂* → SiH* + H*; crystal: Si; face: (001)-2×1; cover of the other sites: none; a guest atom: with one Ge atom just under the site)", "what_changes": "the site", "here": "bridging neighbouring atoms of two dimers in one row (Si and Si)"}], "method": {"slab": "The slab has 7 atomic layers, and was built at the bulk's r²SCAN+rVV10 lattice constants. Its lowest two layers are held, as is the underside's ending of H. The top's reconstruction and cover were chosen, and weren't tested against others. For this record DFT relaxed all but the 64 held atoms of the slab's 147 (GeSi₁₁₂H₃₄), in a periodic cell of 15.37 by 15.37 Å at 90° (2.36 nm²) that is 25 Å high.", "dft": "Plane-wave PAW DFT in our DFT code, with a cutoff of 510 eV (around which the plane waves fade out), the single k-point (0.25, 0.25), Gaussian smearing of 0.02 eV and a dipole correction. Structures were converged on r²SCAN+rVV10's own forces, to 0.03 eV/Å unless a doubt says otherwise, by our optimiser, in which a learned potential only chooses the next point. Each energy is then a single point with a search for lower electronic states, magnetic ones included. The values in HSE06-D3(BJ), rev-vdW-DF2 and RPBE are such single points on r²SCAN+rVV10's structures, and not those methods' own minima or saddles. RPBE has no dispersion term, so can put a state that dispersion binds, as it does a large adsorbed molecule, far too high. The values on a finer k-mesh are single points on the same structures. VASP 6.6.1 repeated r²SCAN+rVV10's single points, with its own PAW datasets and a cutoff of 600 eV.", "search": "Paths were searched with the potential PET-MAD (PET-MAD-S 1.6, learned from r²SCAN without spin), with D3(BJ) added. From 4 choices of reacting atoms it relaxed 103 poses with the bonds half made, tried to climb from 9 of them to saddles, and drove the bonds from 10 other starts, and found 19 paths, repeats included. The choices were of these sorts: the group's H moves to a surface Si atom that is bonded to its site; the group's H moves to a surface Si atom that is three or more bonds from its site. 4 of the lowest paths were then tried in DFT. The record gives one that runs downhill from the gas if there is one, and otherwise the lowest, preferring those without side reactions. Each saddle has a negative curvature in DFT, and was followed down on both sides. A lower path, or another reaction altogether, may exist.", "zero_point_terms": "They are harmonic, from the vibrations of 8 atoms at and around the reacting bonds, with all the others held. Each is for r²SCAN+rVV10's own states, and needn't suit a method whose value is between others. ", "warnings": "The optimiser's points go through the program's interface for dynamics, which can warn of a trajectory's energy whenever the search jumps to an unrelated structure. A real change of electronic state at a given structure shows against its single point, and is then listed as a doubt."}, "known_errors": ["This sort of step missed our check against measurements. Against a barrier that we estimated from the measured lifetime of SiH₃ on Si(001) and an assumed prefactor, with zero-point terms added and the lowest of our mechanisms, r²SCAN+rVV10 was 0.34 eV too low (36% of its size). On the same structures the error was 0.34 eV (37%) in HSE06-D3(BJ), 0.53 eV (56%) in rev-vdW-DF2, 0.40 eV (43%) in RPBE.", "In 94 random steps of this kind, a second search with two to four times the tries found a path more than 0.1 eV lower, or one with no barrier, in 6, where barriers averaged 1.0 eV. Six slower ones hadn't ended, and neither search can find a mechanism that wasn't among its routes.", "On our structures, mostly of non-metals, VASP's single points repeated 133 of r²SCAN+rVV10's barriers to 0.008 eV on average (1% of their mean size), and 159 reaction energies to 0.012 eV (1%). A finer k-mesh moved such values by under 0.01 eV on average (under 1%), and by 0.17 eV at most.", "Energies are electronic ones, extrapolated to no smearing, with no zero-point, thermal or entropy terms and no spin–orbit coupling. They hold for this slab and coverage, and the slab's size wasn't varied for this case."], "doubts": ["Some of these results are doubtful; see the notes after them."], "reacting_bonds": {"site_and_mechanism": "the group's H moves to a surface Si atom that is bonded to its site", "bonds_to_form": ["H147–Si16"], "bonds_to_break": ["Si145–H147"]}, "outcome": "One saddle was found on the path.", "values": [{"quantity": "barrier", "definition": "The energy of the saddle less that of the surface before the step. The path itself starts 0.16 eV above the latter, and no barrier between those two was calculated.", "eV": {"r²SCAN+rVV10": 1.01, "HSE06-D3(BJ)": 1.04, "rev-vdW-DF2": 0.73, "RPBE": 0.78, "r²SCAN+rVV10 on a finer k-mesh": 1.01, "r²SCAN+rVV10 in VASP": 1.02}, "agreement": "The slab's 3 methods with dispersion span 0.31 eV, or 31% of r²SCAN+rVV10's value.", "zero_point_term_to_add_eV": {"r²SCAN+rVV10": -0.09}}, {"quantity": "reverse barrier", "definition": "The energy of the saddle less that of the path's end.", "eV": {"r²SCAN+rVV10": 0.72, "HSE06-D3(BJ)": 0.74, "rev-vdW-DF2": 0.69, "RPBE": 0.63, "r²SCAN+rVV10 on a finer k-mesh": 0.72, "r²SCAN+rVV10 in VASP": 0.74}, "agreement": "The slab's 3 methods with dispersion span 0.05 eV, or 7% of r²SCAN+rVV10's value.", "zero_point_term_to_add_eV": {"r²SCAN+rVV10": -0.04}}, {"quantity": "reaction energy", "definition": "The energy of the path's end less that of the surface before the step. It's negative where the step releases energy. The product is the minimum in which this path ends, and may not be the lowest.", "eV": {"r²SCAN+rVV10": 0.28, "HSE06-D3(BJ)": 0.3, "rev-vdW-DF2": 0.04, "RPBE": 0.15, "r²SCAN+rVV10 on a finer k-mesh": 0.29, "r²SCAN+rVV10 in VASP": 0.28}, "agreement": "The slab's 3 methods with dispersion agree on the sign, and span 0.26 eV, or 93% of r²SCAN+rVV10's value. RPBE, without dispersion, has the same sign as r²SCAN+rVV10.", "zero_point_term_to_add_eV": {"r²SCAN+rVV10": -0.04}}, {"quantity": "reaction energy to the lowest product found", "definition": "The same equation's energy, to the lowest product of a separate search over sites and conformers, which a learned potential proposed and DFT relaxed. No path to that product was calculated. This case's series take this value. Its route or site, before it relaxed: the group's H moves to a surface Si atom that is bonded to its site. In it Si12 is bonded to H147, Si28, Si24 and Si11; Si145 is bonded to H146, Si11, Si15 and Si27; H147 is bonded to Si12.", "eV": {"r²SCAN+rVV10": -0.44, "HSE06-D3(BJ)": -0.42, "rev-vdW-DF2": -0.59, "RPBE": -0.48, "r²SCAN+rVV10 on a finer k-mesh": -0.44, "r²SCAN+rVV10 in VASP": -0.44}, "agreement": "The slab's 3 methods with dispersion agree on the sign, and span 0.17 eV, or 39% of r²SCAN+rVV10's value. RPBE, without dispersion, has the same sign as r²SCAN+rVV10."}], "rate_constants": {"about": "log₁₀ of rates in s⁻¹ over one saddle at one site, by harmonic transition-state theory. Each takes its method's energies, and r²SCAN+rVV10's quantum vibrations of the atoms that the zero-point terms cover, with those under 50 cm⁻¹ raised to that. The spread is that of the methods with dispersion. It isn't the whole error, since tunnelling, other paths, anharmonic motion and the other atoms' entropy are left out. None is given where a barrier is too low for the theory, or from a molecule that the method binds by under 3kT. They haven't been checked against measurements, and aren't rates of growth or etching.", "tables": [{"of": "From the surface before the step over the saddle.", "rates": [{"celsius": 400, "log10_per_second": {"r²SCAN+rVV10": 6.0, "HSE06-D3(BJ)": 5.7, "rev-vdW-DF2": 8.1, "RPBE": 7.7}, "spread_in_decades": 2.4}, {"celsius": 600, "log10_per_second": {"r²SCAN+rVV10": 7.6, "HSE06-D3(BJ)": 7.4, "rev-vdW-DF2": 9.2, "RPBE": 8.9}, "spread_in_decades": 1.8}, {"celsius": 800, "log10_per_second": {"r²SCAN+rVV10": 8.6, "HSE06-D3(BJ)": 8.5, "rev-vdW-DF2": 10.0, "RPBE": 9.7}, "spread_in_decades": 1.5}, {"celsius": 1000, "log10_per_second": {"r²SCAN+rVV10": 9.4, "HSE06-D3(BJ)": 9.2, "rev-vdW-DF2": 10.5, "RPBE": 10.3}, "spread_in_decades": 1.3}]}, {"of": "Backwards from the path's end over the saddle. ", "rates": [{"celsius": 400, "log10_per_second": {"r²SCAN+rVV10": 7.5, "HSE06-D3(BJ)": 7.4, "rev-vdW-DF2": 7.8, "RPBE": 8.2}, "spread_in_decades": 0.4}, {"celsius": 600, "log10_per_second": {"r²SCAN+rVV10": 8.7, "HSE06-D3(BJ)": 8.6, "rev-vdW-DF2": 8.9, "RPBE": 9.3}, "spread_in_decades": 0.3}, {"celsius": 800, "log10_per_second": {"r²SCAN+rVV10": 9.5, "HSE06-D3(BJ)": 9.4, "rev-vdW-DF2": 9.6, "RPBE": 9.9}, "spread_in_decades": 0.2}, {"celsius": 1000, "log10_per_second": {"r²SCAN+rVV10": 10.0, "HSE06-D3(BJ)": 9.9, "rev-vdW-DF2": 10.1, "RPBE": 10.4}, "spread_in_decades": 0.2}]}]}, "notes": ["HSE06-D3(BJ)'s values are less sure, since the program warned of the surface before the step, the saddle and the path's end (dispersion reference change)."], "states": {"about": "All of these are r²SCAN+rVV10's, unless a key names another method. An atom's number is its place in the cell, and a bonded neighbour is any atom within about 1.3 times the sum of the covalent radii, which at a saddle can be a mere contact. Energies count from the surface before the step, with any arriving gas far away. An imaginary wavenumber is from DFT's curvature along a direction that the optimiser's model gave, so its size is a lower limit. Stiff vibrations are the harmonic ones above 1300 cm⁻¹, of the atoms around the reacting bonds alone. Bader's charges are left out where their basins were doubtful, and on a slab with covalent bonds between like atoms, where their signs can mislead. Löwdin's are on another scale, and are too positive by the electrons that their orbitals miss, as their mean shows. Atoms' moments are Hirshfeld's. A slab's gap and edges are those of the whole thin slab at its k-points, surface states and underside included, so they aren't the material's own. Those points omit Γ, so they can overstate even the slab's gap, and serve only to compare states. The dipole is the whole cell's, and is positive where its positive end is on top.", "in_order": [{"state": "the surface before the step", "is": "a minimum", "energy_eV": 0.0, "lengths_Å": {"H147–Si16": 4.52, "Si145–H147": 1.49}, "stiff_vibrations_per_cm": [2149, 2174], "bonded_neighbours_Å": {"Si16": "Si28 2.33, Si32 2.35, Si15 2.39", "Si145": "H147 1.49, H146 1.49, Si15 2.40, Si11 2.41", "H147": "Si145 1.49"}, "loewdin_charges_e": {"Si16": 0.04, "Si145": 0.35, "H147": -0.06, "mean of all atoms": 0.04}, "moments_muB": {"cell": 0.0, "Si16": -0.56, "Si12": 0.56}, "gap_eV": {"r²SCAN+rVV10": 0.54, "HSE06-D3(BJ)": 0.89}, "band_edges_from_the_vacuum_eV": {"r²SCAN+rVV10": {"highest_filled": -5.14, "lowest_empty": -4.6}, "HSE06-D3(BJ)": {"highest_filled": -5.28, "lowest_empty": -4.4}}, "dipole_e_Å": -0.16}, {"state": "the path's start", "is": "a minimum", "energy_eV": 0.16, "lengths_Å": {"H147–Si16": 4.67, "Si145–H147": 1.49}}, {"state": "the saddle", "is": "a saddle", "energy_eV": 1.01, "lengths_Å": {"H147–Si16": 1.67, "Si145–H147": 1.86}, "angles_deg": {"Si145–H147–Si16": 106}, "imaginary_wavenumber_per_cm": 296, "stiff_vibrations_per_cm": [1420, 2112], "bonded_neighbours_Å": {"Si16": "H147 1.67, Si28 2.34, Si15 2.37, Si32 2.43, Si145 2.82", "Si145": "H146 1.50, H147 1.86, Si15 2.33, Si11 2.48, Si16 2.82", "H147": "Si16 1.67, Si145 1.86"}, "loewdin_charges_e": {"Si16": 0.2, "Si145": 0.41, "H147": -0.05, "mean of all atoms": 0.04}, "gap_eV": {"r²SCAN+rVV10": 0.59, "HSE06-D3(BJ)": 0.96}, "dipole_e_Å": -0.1}, {"state": "the path's end", "is": "a minimum", "energy_eV": 0.28, "lengths_Å": {"H147–Si16": 1.49, "Si145–H147": 4.29}, "stiff_vibrations_per_cm": [1942, 2163], "bonded_neighbours_Å": {"Si16": "H147 1.49, Si32 2.35, Si28 2.36, Si15 2.39", "Si145": "H146 1.54, Si15 2.41, Si27 2.52, Si11 2.55", "H147": "Si16 1.49"}, "loewdin_charges_e": {"Si16": 0.16, "Si145": 0.04, "H147": -0.04, "mean of all atoms": 0.04}, "gap_eV": {"r²SCAN+rVV10": 0.61, "HSE06-D3(BJ)": 0.99}, "dipole_e_Å": -0.3, "other_bonds_since_the_reactants": "Si27–Si145 formed"}]}, "structures": {"about": "Positions in Å of the reacting groups and the atoms that hold them, with the vacuum along +z. The slab is periodic in its plane, so two bonded atoms may be printed a cell apart. The minima and saddles are r²SCAN+rVV10's.", "the path's start": "Si11 8.52 7.93 15.01; Si15 8.37 11.34 14.98; Si16 10.69 11.49 14.52; Si27 7.86 9.59 13.48; Si28 11.48 9.47 13.74; Si32 11.44 13.56 13.82; Si145 7.70 9.61 16.52; H146 6.21 9.67 16.44; H147 8.09 9.70 17.96", "the saddle": "Si11 8.73 8.00 15.00; Si15 8.30 11.43 14.79; Si16 10.67 11.36 14.77; Si27 7.82 9.58 13.49; Si28 11.43 9.46 13.64; Si32 11.39 13.51 13.90; Si145 8.92 9.97 16.50; H146 9.01 10.18 17.98; H147 10.64 10.65 16.29", "the path's end": "Si11 8.68 7.78 14.79; Si15 8.53 11.48 14.90; Si16 10.92 11.52 14.96; Si27 7.83 9.64 13.57; Si28 11.47 9.52 13.83; Si32 11.42 13.51 13.80; Si145 7.49 9.64 16.06; H146 9.00 9.53 16.33; H147 11.33 11.52 16.39"}, "notes_on_the_results": {"doubts": ["A further relaxation, which began with an unpaired electron on each lone dangling bond, lowered the surface before the step by 0.15 eV in r²SCAN+rVV10, and the values use that form. The way to it wasn't calculated, and any other state with two such bonds may be too high by about as much.", "The program warned of the lowest product in HSE06-D3(BJ) (dispersion reference change)."]}, "run_times": ["relaxations with the learned potential PET-MAD and D3(BJ) (147 atoms): 48 s on 8 vCPUs (Intel Xeon).", "r²SCAN+rVV10 relaxation in our DFT code, with the learned potential PET-MAD choosing the steps, 13 runs (147 to 149 atoms): 78 to 489 s each on 16 vCPUs (AMD EPYC, Intel Xeon).", "r²SCAN+rVV10 single point in our DFT code, with a search for lower electronic states, 15 runs (147 atoms): 139 to 495 s each on 16 vCPUs (AMD EPYC, Intel Xeon).", "search for the step's paths with the learned potential PET-MAD and D3(BJ) (147 atoms): 1,032 s on 16 vCPUs (AMD EPYC).", "r²SCAN+rVV10 search for saddles and their ends in our DFT code, with the learned potential PET-MAD choosing the steps (147 atoms): 1,925 s on 16 vCPUs (AMD EPYC).", "rev-vdW-DF2 single point in our DFT code, with a search for lower electronic states, 2 runs (147 atoms): 98 to 219 s each on 16 vCPUs (AMD EPYC).", "RPBE single point in our DFT code, with a search for lower electronic states, 2 runs (147 atoms): 123 s each on 16 vCPUs (AMD EPYC, AMD EPYC 9755).", "HSE06-D3(BJ) single point in our DFT code, with a search for lower electronic states, 2 runs (147 atoms): 904 to 1,334 s each on 16 vCPUs (Intel Xeon).", "r²SCAN+rVV10 single point in our DFT code, with a search for lower electronic states, 2 runs (147 atoms): 480 to 2,211 s each on 32 vCPUs (Intel Xeon).", "rev-vdW-DF2 single points on 2 structures in our DFT code, with a search for lower electronic states (147 atoms): 181 s on 16 vCPUs (AMD EPYC).", "RPBE single points on 2 structures in our DFT code, with a search for lower electronic states (147 atoms): 134 s on 16 vCPUs (AMD EPYC).", "HSE06-D3(BJ) single points on 2 structures in our DFT code, with a search for lower electronic states (147 atoms): 36 s on one H200.", "r²SCAN+rVV10 single points on 2 structures in our DFT code, with a search for lower electronic states (147 atoms): 589 s on 32 vCPUs (AMD EPYC).", "r²SCAN+rVV10 force constants by finite differences in our DFT code, 3 runs (147 atoms): 636 to 2,202 s each on 16 vCPUs (AMD EPYC).", "search for the lowest product with the learned potential PET-MAD and D3(BJ) (147 atoms): 304 s on 16 vCPUs (Intel Xeon)."]}